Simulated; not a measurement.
{"formula": "La2NbRh3As4", "space_group": "P-4m2", "property": "electric field gradients and quadrupole couplings", "method": {"name": "r²SCAN", "program": "dft", "known_error": "In our tests on 74 crystals, none a known magnet or with a U, 83 quadrupole couplings lay typically 10% from the measured ones, but small ones can be far off, and in four salts with nearly degenerate d orbitals Fe's Mössbauer splittings were mostly 1.6 to 3 times too large."}, "notes": ["The gradients are for atoms at rest. Vzz is the tensor's principal value of largest size. A coupling is the size of eQVzz/h, for the isotope's tabulated quadrupole moment Q (Stone, IAEA, INDC(NDS)-0833, 2021). A site's number counts its element's sites in the structure's order.", "The gradients are those of the magnetic state, whose order, uneven filling of the orbitals or slight distortion can give a site a gradient or an asymmetry that the structure's symmetry forbids. Where it makes a site's atoms differ, the largest is given. An NQR line leaves out the hyperfine field of that order, which would split it.", "The remaining notes are on the crystal's structure and ground state.", "r²SCAN can give a metal moments that are too large, or that the real one lacks, and can choose the wrong order."], "caution": "Some of these results are doubtful; see the notes after them.", "structure": {"cell": {"a": 4.362, "c": 10.164}, "sites": [["La", "2g", 0, 0.5, 0.2688], ["Nb", "1a", 0, 0, 0], ["Rh", "1b", 0.5, 0.5, 0], ["Rh", "2g", 0, 0.5, 0.6121], ["As", "1c", 0.5, 0.5, 0.5], ["As", "1d", 0, 0, 0.5], ["As", "2g", 0, 0.5, 0.8614]], "relaxed_in": "r²SCAN", "starting_structure": "a calculated one from the Alexandria database"}, "values": {"sites": {"La": {"Vzz_1e21_V_per_m2": -1.79, "asymmetry": 0.33, "isotope": "139La", "quadrupole_coupling_size_MHz": 8.92, "highest_NQR_line_MHz": 1.89}, "Nb": {"Vzz_1e21_V_per_m2": 2.72, "asymmetry": 0.0, "isotope": "93Nb", "quadrupole_coupling_size_MHz": 21.0, "highest_NQR_line_MHz": 3.5}, "Rh1": {"Vzz_1e21_V_per_m2": 3.54, "asymmetry": 0.0}, "Rh2": {"Vzz_1e21_V_per_m2": -3.6, "asymmetry": 0.35}, "As1": {"Vzz_1e21_V_per_m2": -8.87, "asymmetry": 0.0, "Vzz_axis": "along c", "isotope": "75As", "quadrupole_coupling_size_MHz": 66.7, "highest_NQR_line_MHz": 33.3}, "As2": {"Vzz_1e21_V_per_m2": -9.61, "asymmetry": 0.0, "Vzz_axis": "along c", "isotope": "75As", "quadrupole_coupling_size_MHz": 72.3, "highest_NQR_line_MHz": 36.1}, "As3": {"Vzz_1e21_V_per_m2": -7.34, "asymmetry": 0.99, "isotope": "75As", "quadrupole_coupling_size_MHz": 55.2, "highest_NQR_line_MHz": 31.8}}}, "ground_state": {"method": "r²SCAN", "program": "dft", "energy_above_hull_meV_per_atom": 89, "magnetic_order": "ferromagnetic", "kind_of_order_is_decided_in_this_method": false}, "notes_on_the_results": {"notes": ["By Löwdin's projections, As1's p orbital along the axis of Vzz holds 1.27 electrons, and the two across it 1.11 each on average; As2's p orbital along the axis of Vzz holds 1.27 electrons, and the two across it 1.11 each on average; As3's p orbital along the axis of Vzz holds 1.25 electrons, and the two across it 1.22 each on average. These counts move charge from anions to cations, so they compare only between sites with like neighbours, and to about 0.03 electron. In our tests an imbalance of under 0.2 electron followed the gradient poorly.", "At La, Nb, Rh1 and Rh2, a coarser mesh of k-points may change the gradient by up to a quarter, or by 0.04 × 10²¹ V/m² where it is small.", "Where the asymmetry is near 1, Vzz's sign and axis say little.", "The remaining notes are on the crystal's structure and ground state.", "The magnetic order is undecided, since the lowest states are too close to rank with confidence."]}, "run_times": {"this_property": ["r²SCAN single point with electric field gradients, 2 runs (10 atoms, spin-polarised): 64 s (968 k-points) and 2.1 min (2,028 k-points) on 16 vCPUs (AMD EPYC).", "r²SCAN single point (10 atoms, 512 k-points, spin-polarised): 48 s on 16 vCPUs (AMD EPYC).", "Together these used 63 vCPU-minutes."]}}